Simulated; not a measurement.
{"formula": "K2NaNpO4", "space_group": "P2/m", "property": "magnetic ordering temperature, exchange couplings and magnons", "method": {"name": "r²SCAN+U (U = 1 eV on Np) fit to collinear orders' energies, with a classical Monte Carlo", "program": "The DFT code and UppASD 6.0.2", "known_error": "Our tests had too few crystals with such spins to give its error."}, "notes": ["These values belong to the calculated collinear order, which may well not be the real one, and another order would have others.", "The couplings are from the energies of collinear orders, with the relaxed crystal held. 20 runs were made, in cells of up to 32 atoms. The k-meshes have 24 to 48 points.", "The Curie–Weiss temperature is much rougher than an ordering temperature, and can have the wrong sign where couplings compete.", "With the same couplings, quantum spins S would have mean-field and Curie–Weiss temperatures (S + 1)/S times as large as these classical ones.", "With a U the couplings and magnons may still be too strong. Classical spins order too low, which can hide that in the temperature.", "The remaining notes are on the crystal's structure and ground state.", "The ground state's moments on neptunium are the spins alone, without the orbital moments that spin–orbit coupling brings. The real moments on neptunium, and their order, may be quite different, or they may vanish.", "With spin–orbit coupling a gap in r²SCAN+U is usually too narrow, so it needn't be nearer the real one than the gap without.", "r²SCAN+U can choose the wrong magnetic order, or give one to a crystal that really has none."], "caution": "Some of these results are doubtful; see the notes after them.", "values": {"curie_temperature_K": null}, "structure": {"cell": {"a": 5.909, "b": 3.538, "c": 6.419, "beta": 107.78}, "sites": [["K", "1a", 0, 0, 0], ["K", "1e", 0.5, 0.5, 0], ["Na", "1f", 0, 0.5, 0.5], ["Np", "1g", 0.5, 0, 0.5], ["O", "2m", 0.2866, 0, 0.6859], ["O", "2n", 0.2879, 0.5, 0.3066]], "relaxed_in": "r²SCAN+U (U = 1 eV on Np)", "starting_structure": "a calculated one from the Alexandria database"}, "ground_state": {"method": "r²SCAN+U", "program": "dft", "energy_above_hull_meV_per_atom": 0, "magnetic_order": "ferromagnetic", "kind_of_order_is_decided_in_this_method": false}, "notes_on_the_results": {"notes": ["Because of the f moments of Np, none of the figures below is given as a value.", "They are fitted to E = −Σ J e·e over pairs of unit vectors, so a positive J favours parallel spins. There are 7 couplings, out to 7.3 Å, which take in those of longer bonds. The fit misses the energies by 0.00 meV per spin, where those energies span 10 meV per spin. The spins are Np 2.0 μB, by the orders' net moments. Spin–orbit coupling is left out, and the functional describes the f moments of Np badly, so what follows may be far from the truth.", "The chief couplings in meV, each with the first atom's number of such neighbours: Np–Np +5.06 (2 at 3.54 Å), +0.08 (2 at 5.91 Å), +0.01 (2 at 6.42 Å), +0.01 (4 at 6.89 Å), +0.20 (2 at 7.08 Å), −0.02 (2 at 7.28 Å), −0.01 (4 at 7.33 Å).", "All of one atom's couplings add up to: Np +10.7 meV.", "Cooled in UppASD, the model ends in another collinear order, 0.04 meV per spin below this order. That gain is 0.7% of the cooled state's energy. In that state the Np–Np pairs at 7.28 Å that are parallel in this order have a mean cosine of −1.00, and the Np–Np pairs at 7.33 Å that are parallel in this order have a mean cosine of −1.00.", "In a classical Monte Carlo (UppASD) the cooled state orders at 8.6 K, against 42 K in mean field. That state isn't the collinear order that was calculated. In one direction its order has next to no stiffness, since its layers or chains are hardly coupled or since couplings cancel, and a lone layer or chain of such spins never quite orders. So the Monte Carlo's figure is only an estimate: the temperature at which the order spreads across the finite sample that was simulated, or across one of its layers. Whether and where the real crystal orders would depend on its anisotropy and on quantum fluctuations, which are left out. The Curie–Weiss temperature is +41 K for these classical spins.", "The remaining notes are on the crystal's structure and ground state.", "The magnetic order is undecided, since the lowest states are too close to rank with confidence."]}, "run_times": {"this_property": ["r²SCAN+U single point, 14 runs (16 atoms, spin-polarised): from 51 s (48 k-points) to 93 s (40 k-points) on 4 vCPUs (Intel Xeon), summing to 17 min.", "r²SCAN+U single point, 6 runs (32 atoms, 24 k-points, spin-polarised): 12 to 20 s each on 16 vCPUs (AMD EPYC), summing to 97 s.", "UppASD, classical Heisenberg Monte Carlo temperature scan with the model's ground state (1 spin and 9 couplings per cell, supercells of some thousands of spins): 34 s on 16 vCPUs (AMD EPYC).", "Together these used 1.7 vCPU-hours."]}}